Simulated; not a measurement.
{"formula": "Cd2GeSiAs4", "space_group": "I-4", "property": "point defect", "of": {"defect": "P on Si's site"}, "method": {"name": "DD-RSH-CAM supercell at one k-point, with the atoms held where r²SCAN+rVV10 left them after a search in PBEsol, and corrected for its size", "program": "VASP 6.6.1, with our DFT code for the band gap and the permittivities, and pydefect 0.10.1 for the correction", "known_error": "Seventeen donors' levels were 0.19 eV from measured ones on average, but the six deeper than 0.1 eV were 0.4 off and the worst 1.7."}, "notes": ["Charges from +1 to −1 were calculated, in a supercell of 48 atoms whose images lie 10.9 Å apart. There, at one mean-value k-point, away from Γ, VASP relaxed eleven defect structures with PBEsol, and then, with r²SCAN+rVV10, the best at each charge that the defect held. A relaxation stops, often at its first step in the second functional, once it is predicted to gain under 4 meV more in the first or 8 meV in the second, and that gain is counted. One that runs out of steps may have up to 50 meV left. The size correction (after Kumagai and Oba) uses a static permittivity of 14.9 to 15.0 by axis.", "Only the nearest neighbours are listed, so longer bonds may be left out.", "A shallow level's depth isn't the hybrid's own, since the model takes its mass and permittivity from the study in r²SCAN."], "caution": "The crystal's structure or ground state is in some doubt; see the notes after the results.", "structure": {"cell": {"a": 5.927, "c": 11.061}, "sites": [["Cd", "2a", 0, 0, 0], ["Cd", "2c", 0, 0.5, 0.25], ["Ge", "2b", 0, 0, 0.5], ["Si", "2d", 0, 0.5, 0.75], ["As", "8g", 0.2158, 0.2557, 0.6278]], "relaxed_in": "r²SCAN+rVV10", "starting_structure": "a calculated one from the Open Quantum Materials Database"}, "values": {"host_band_gap_eV": 1.09, "stable_charges": [1, 0], "transition_levels": [{"charges": "+1/0", "above_valence_band_eV": 1.09, "below_conduction_band_eV": 0.0, "kind": "shallow donor"}]}, "ground_state": {"method": "r²SCAN+rVV10", "program": "our DFT code", "energy_above_hull_meV_per_atom": 0, "magnetic_order": "none"}, "notes_on_the_results": {"notes": ["VASP then ran DD-RSH-CAM on three of the defect's structures and on the perfect cell, with the atoms held. Those are the states that were stable in r²SCAN or might become so, and the hybrid hasn't tested any other charge. The valence-band top is the perfect cell's highest level, moved by r²SCAN's step from its k-point to the true top, and the gap of 1.1 eV is DD-RSH-CAM's by our DFT code. DD-RSH-CAM's share of exact exchange falls from 100% at short range to 8% at long range, which is the inverse of the crystal's electronic permittivity, and is half way between at 0.4 Å.", "As the Fermi level rises through the gap, the defect's charge goes from +1 to 0. (+1/0) is shallow: no deeper state of its electron was found, and a hydrogen-like model with a calculated band mass of 0.078 free-electron masses binds it by under 0.01 eV. No negative state was found to be stable in the gap (though the crossing (+1/−1) lies only 0.12 eV inside the conduction band).", "Counting from the valence-band top, the study from r²SCAN+rVV10's energies, in HSE06's gap of 1.0 eV, has (+1/0) shallow, under 0.01 eV from the conduction-band bottom by a hydrogen-like model.", "At a charge of +1, it has 4 As at 2.34 Å, where Si had 4 As at 2.36 Å.", "The remaining notes are on the crystal's structure and ground state.", "At its size, the gap in r²SCAN+rVV10 is typically 20 to 40% too narrow, by our tests, and can be under half the real one."]}, "run_times": {"this_property": ["Our DFT code, r²SCAN DFPT permittivity and Born charges with their ground state (8 atoms, 200 k-points, further k-points of its own for the field's response): 1.8 min on 16 vCPUs (AMD EPYC).", "Our DFT code, RPA@r²SCAN dielectric matrix at one q-point with its ground state (8 atoms, 4 k-points, 811 empty bands, 150 eV screening cutoff): 14 s on 16 vCPUs (AMD EPYC).", "Our DFT code, DD-RSH-CAM single point (8 atoms, 75 k-points): 47 s on 16 vCPUs (AMD EPYC).", "Our DFT code, DD-RSH-CAM's screened stand-in single point with band energies (8 atoms, 75 k-points, bands at 2 k-points): 77 s on 16 vCPUs (AMD EPYC).", "Our DFT code, r²SCAN single point, 2 runs (8 atoms): 8 s (4×4×4 k-mesh) and 16 s (200 k-points) on 4 vCPUs (AMD EPYC).", "Our DFT code, r²SCAN single point with band energies, 3 runs (8 atoms): from 13 s (128 k-points, bands at 3 k-points) to 30 s (128 k-points, bands at 97 k-points) on 4 vCPUs (AMD EPYC), summing to 56 s.", "Our DFT code, HSE06 single point with band energies (8 atoms, 75 k-points, bands at 2 k-points): 71 s on 16 vCPUs (AMD EPYC).", "Our DFT code, r²SCAN DFPT Γ-point phonons, permittivity and Born charges with their ground state (8 atoms, 200 k-points, further k-points of its own for the field's response): 2.4 min on 16 vCPUs (AMD EPYC).", "pydefect, finite-size charge corrections, 16 runs: 2 to 3 s each on 4 vCPUs (AMD EPYC), summing to 41 s.", "Its runs, timed or not, include those on the perfect crystal, and the semilocal search for the defect's structures."]}}